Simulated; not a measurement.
{"formula": "Ni3Sb2Te2", "space_group": "C2/m", "property": "optical response and colour of a metal", "method": {"name": "r²SCAN", "program": "dft", "known_error": "In our tests on 21 metals, its reflectance near 633 nm missed the measured one by 4 percentage points in the median, but by 19 to 28 in copper, TiN and AuAl₂, and in an earlier test by 38 in VN."}, "notes": ["The spectrum is that of independent particles, without local fields or spin–orbit coupling. The free electrons' damping isn't calculated, but taken as 0.1 eV. The transitions between bands are smeared by 0.1 eV, and their lifetimes, which would smooth peaks and dips, are left out.", "A reflectance is a flat surface's at normal incidence, and the colour is that of its mirror reflection in daylight. They and ε are means over polarisations. The film is free-standing and has that mean ε, and the sunlight is AM1.5G. The sphere is far smaller than the wavelength, and a value for a range is a mean over photon energy.", "The lowest plasmon is taken as the first energy at which ε₁ rises through zero with an ε₂ under 2, or under 5 if that zero is sharp. The strongest peak of energy loss can lie far higher. Over 8 eV ε₁ often grazes zero, so the plasmon can be many eV wide, and another zero could have counted. Its energy hasn't been tested against measurement."], "structure": {"cell": {"a": 12.256, "b": 3.952, "c": 6.72, "beta": 122.25}, "sites": [["Ni", "2a", 0, 0, 0], ["Ni", "4i", 0.2565, 0, 0.2686], ["Sb", "4i", 0.3646, 0, 0.025], ["Te", "4i", 0.1218, 0, 0.4633]], "relaxed_in": "r²SCAN", "starting_structure": "a calculated one from the Alexandria database"}, "values": {"unscreened_plasma_energy_of_free_electrons_eV": 4.57, "least_unscreened_plasma_energy_over_polarisations_eV": 3.2, "polarisation_of_plasmon_and_onset": "in the direction in which the crystal conducts best", "lowest_plasmon_eV": 17.63, "interband_onset_eV": null, "reflectance_percent": {"450 nm": 51, "550 nm": 58, "633 nm": 64, "650 nm": 65}, "permittivity_at_633_nm": {"ε1": -9.3, "ε2": 18}, "interband_ε2": {"0.5 eV": 76, "0.75 eV": 60, "1 eV": 47, "1.25 eV": 41, "1.5 eV": 31, "2 eV": 17, "3 eV": 13, "5 eV": 7.4}, "plasmonic_quality_−ε1/ε2_at_633_nm": 0.5, "colour_CIELAB": {"L*": 81, "a*": 2, "b*": 7, "C*": 7}, "sunlight_absorbed_by_an_opaque_piece_percent": 35, "daylight_through_a_10_nm_film_percent": 26, "width_of_hyperbolic_range_eV": 0.0, "absorption_of_a_small_sphere_in_water_um2_per_um3": {"400 to 700 nm": 17, "700 to 1350 nm": 3.8}, "mean_interband_ε2_from_800_to_2500_nm": 49}, "ground_state": {"method": "r²SCAN", "program": "dft", "energy_above_hull_meV_per_atom": 61, "magnetic_order": "none"}, "notes_on_the_results": {"notes": ["The free electrons' plasma energy is 4.57 eV (5.3 at 28° from a, 5.0 along b and 3.2 at 60° from c). The plasmon is given for light polarised in the direction in which the crystal conducts best. With the transitions between bands, the lowest plasmon lies at 17.63 eV, where that polarisation's ε₁ rises through zero and ε₂, with the free electrons' part, is 0.53.", "For light polarised in the direction in which the crystal conducts best, the ε₂ of the transitions between bands is already over 1 at 0.3 eV, the lowest energy that is looked at, so no onset is given. A clear window, in which it stays under 1 just above the plasmon, is looked for only where the plasmon lies under 5 eV.", "At 633 nm, depending on the polarisation, the reflectance runs from 63 to 65%, a contrast of 2 points.", "The absorption of a small sphere of it in water has no strong, clear peak between 0.5 and 5 eV, but rises to 70 μm² per μm³ by 5 eV. The sphere's plasmon needs ε₁ near −3.5 and a small ε₂.", "From 2.76 eV to 3.33 eV, ε₁ is negative for one polarisation and positive for another, and that is the widest of several such stretches. But to count as hyperbolic it has to be larger in size than ε₂ in both, and no such range is 0.05 eV wide. Within that stretch it comes nearest at 3.20 eV, where ε is −5.5 + 12i at 5° from c and 1.0 + 14i nearly perpendicular to the bc plane."]}, "run_times": {"this_property": ["r²SCAN single point with independent-particle optics (7 atoms, 525 k-points, 115 bands, k·p interpolation between the k-points): 4.6 min on 4 vCPUs (Intel Xeon)."]}}